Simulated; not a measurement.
{"formula": "Rb3Bi3UTe8", "space_group": "R-3m", "property": "refractive index and optical absorption", "method": {"name": "r²SCAN+rVV10 by independent particles, moved to HSE06's gap, without excitons, local fields, phonons or spin–orbit coupling", "program": "dft", "known_error": "We have no test on magnets, and in our tests on 54 other crystals with direct gaps over 1.2 eV, it missed the refractive index measured below the gap by 3% on average."}, "notes": ["Spin–orbit coupling, which is left out, splits a partly filled f shell, and may change the gap and this spectrum markedly.", "The onsets share the error of HSE06's gap. We have no test on such magnets, and in our tests on four magnetic dioxides of actinides HSE06 missed the measured gap by 0.3 eV on average.", "The remaining notes are on the crystal's structure and ground state.", "A partly filled 5f shell has several states in r²SCAN, and a calculation can end in one that is up to 0.1 eV per atom above the lowest, with another gap and another ranking of the magnetic orders.", "The ground state's moments on uranium are the spins alone, without the orbital moments that spin–orbit coupling brings. The real moments on uranium, and their order, may be quite different, or they may vanish.", "The ground state's band edges weren't searched for again with spin–orbit coupling, so its gap with that may be too wide. The ground state's two gaps alone don't show whether spin–orbit coupling has inverted the bands.", "With moments on an open 5f shell, the gap in r²SCAN+rVV10 was typically one to two thirds of HSE06's in our tests, both without spin–orbit coupling, which may narrow them.", "With spin–orbit coupling a gap in r²SCAN+rVV10 is usually too narrow, unless the bands are inverted, so it needn't be nearer the real one than the gap without.", "r²SCAN+rVV10 can choose the wrong magnetic order, or give one to a crystal that really has none."], "caution": "Some of these results are doubtful; see the notes after them.", "values": {"refractive_index_at_long_wavelengths": 2.8, "electronic_permittivity": 7.82, "refractive_index_at_589_nm": 3.14, "refractive_index_at_589_nm_by_polarisation": {"across c": 3.3, "along c": 2.79}, "birefringence_at_long_wavelengths": 0.333, "birefringence_at_589_nm": 0.522, "abbe_number": null, "onset_of_direct_absorption_at_1_per_μm_eV": 2.59, "onset_above_band_gap_eV": 0.73, "onset_of_direct_absorption_at_10_per_μm_eV": 3.2, "direct_absorption_at_589_nm_per_μm": 0.32, "efficiency_of_an_ideal_solar_cell_0.5_μm_thick_by_direct_absorption_percent": 8.5}, "structure": {"cell": {"a": 9.006, "c": 25.851}, "sites": [["Rb", "9d", 0.5, 0, 0.5], ["Bi", "9e", 0.5, 0, 0], ["U", "3a", 0, 0, 0], ["Te", "6c", 0, 0, 0.2648], ["Te", "18h", 0.1642, 0.8358, 0.0671]], "relaxed_in": "r²SCAN+rVV10", "starting_structure": "a calculated one from the Alexandria database"}, "ground_state": {"method": "r²SCAN+rVV10", "program": "dft", "energy_above_hull_meV_per_atom": 27, "magnetic_order": "antiferromagnetic", "kind_of_order_is_decided_in_this_method": false}, "notes_on_the_results": {"notes": ["Every transition is moved up by 1.12 eV, which makes the least direct gap 2.00 eV, as in HSE06. The band gap in HSE06 is 1.85 eV, and without phonons nothing is absorbed between the two.", "The transition across r²SCAN+rVV10's least direct gap is forbidden or nearly so: its Kane energy 2|p|²/m is under 0.01 eV. The first transition at that point whose mean Kane energy is 1 eV or more lies 1.13 eV higher.", "Direct absorption that is under 1 per μm, but can still matter in a thick piece, begins at the least direct gap of 2.00 eV.", "Some polarisation reaches 1 per μm at 2.57 eV, and at 2.81 eV all of them do, a spread of 0.24 eV. By axis, it is first reached at 2.57 eV across c and 2.81 eV along c.", "Up to 9 eV, the mean ε₂, smoothed by 0.1 eV, has a peak of 18 at 3.9 eV.", "Light of 589 nm lies above the direct gap, so the index there is the real part of a complex one, which we haven't tested and which can change fast with the wavelength. The mean index rises by 0.3947 from 656 to 486 nm, for an Abbe number of 5.4, which doesn't count, since the crystal absorbs at or near those wavelengths.", "Sunlight (AM1.5G) offers 18.2 mA/cm² above the band gap of 1.85 eV, of which a film 500 nm thick on a mirror, with no reflection at its front, absorbs 6.1 by direct transitions. With only the radiative loss of a perfect absorber with that gap, a film's efficiency would be 8.5%. That is as uncertain as the absorption near the edge.", "The shift exceeds the gap that it corrects, so the strength of the absorption near the edge is uncertain. Where that absorption is strong, the index is uncertain too, even at long wavelengths. In a magnet one shift for all transitions is crude, and those within an ion's own shell, which colour many such crystals, are missing. Its magnetic order, with its orbitals, has less symmetry than the given structure, and so adds to any difference between polarisations. Domains, or warmth, would average that part out. With Bi and uranium, spin–orbit coupling could lower the edge by anything from almost nothing to about 1.2 eV, and no value from this spectrum is corrected for that. If p, d or f levels of Bi, uranium and Te form a band edge, spin–orbit coupling mixes them, which can brighten a weak or forbidden transition, though not one that parity forbids, and can shrink the spread between polarisations. r²SCAN+rVV10 misplaces the f levels of uranium, so the transitions from or to them are unreliable.", "The order of its spins splits polarisations that the given structure makes alike, so the spread of the onsets is unsure, and the birefringence may owe something to that order.", "The remaining notes are on the crystal's structure and ground state.", "The magnetic order is undecided, since the lowest states are too close to rank with confidence.", "In its magnetic order, a distortion strains the crystal by up to 0.4%, which is averaged out in the structure that is given."]}, "run_times": {"this_property": ["HSE06 single point with band energies, 2 runs (30 atoms, 4 k-points, bands at 5 k-points, spin-polarised): 27 to 40 min each on 32 vCPUs (Intel Xeon).", "PBEsol+U single point, 2 runs (30 atoms, 3 k-points, spin-polarised): 61 s to 1.9 min each on 4 vCPUs (Intel Xeon).", "PBEsol+U search for the lowest filling of the orbitals (30 atoms, 3 k-points, spin-polarised, light settings): 18 min on 4 vCPUs (Intel Xeon).", "r²SCAN+rVV10 single point with independent-particle optics, with its SCF unconverged, 2 runs (30 atoms, 48 k-points, 225 empty bands, spin-polarised): 17 to 55 min each on 16 vCPUs (Intel Xeon).", "r²SCAN+rVV10 single point with independent-particle optics (30 atoms, 48 k-points, 225 empty bands, k·p interpolation between the k-points, spin-polarised): 72 min on 32 vCPUs (Intel Xeon).", "r²SCAN+rVV10 single point with independent-particle optics (30 atoms, 48 k-points, 1 k-point for the optics, 77 empty bands, spin-polarised): 24 min on 16 vCPUs (Intel Xeon).", "Together these used 101 vCPU-hours."]}}